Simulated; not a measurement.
{"formula": "Sr2Ag(PO4)2", "space_group": "C2/m", "property": "magnetic ordering temperature, exchange couplings and magnons", "method": {"name": "r²SCAN fit to collinear orders' energies, with a classical Monte Carlo", "program": "The DFT code and UppASD 6.0.2", "known_error": "Our tests had too few crystals with such spins to give its error."}, "notes": ["The couplings are from the energies of collinear orders, with the relaxed crystal held. 10 runs were made, in cells of up to 26 atoms. The k-meshes have 48 to 60 points.", "The Curie–Weiss temperature is much rougher than an ordering temperature, and can have the wrong sign where couplings compete.", "A coupling's neighbours are the number of such pairs that an atom of its first site has, on average.", "With the same couplings, quantum spins S would have mean-field and Curie–Weiss temperatures (S + 1)/S times as large as these classical ones.", "The remaining notes are on the crystal's structure and ground state.", "r²SCAN can choose the wrong magnetic order, or give one to a crystal that really has none."], "caution": "Some of these results are doubtful; see the notes after them.", "values": {"neel_temperature_K": null, "mean_field_temperature_K": 175, "curie_weiss_temperature_K": -182, "model_keeps_the_order": true, "magnon_bandwidth_meV": 92, "fastest_magnon_speed_km_per_s": 73, "mean_spins_with_what_they_induce_μB": {"Ag": 1.0}, "chief_couplings": [{"pair": "Ag–Ag", "distance_Å": 5.24, "neighbours": 2, "spins": "opposed", "J_meV": -22.6}, {"pair": "Ag–Ag", "distance_Å": 6.43, "neighbours": 4, "spins": "half opposed", "J_meV": -0.45}, {"pair": "Ag–Ag", "distance_Å": 6.52, "neighbours": 2, "spins": "parallel", "J_meV": 0.0}, {"pair": "Ag–Ag", "distance_Å": 7.94, "neighbours": 4, "spins": "half opposed", "J_meV": -0.01}, {"pair": "Ag–Ag", "distance_Å": 8.36, "neighbours": 4, "spins": "opposed", "J_meV": 0.0}]}, "structure": {"cell": {"a": 11.746, "b": 5.24, "c": 6.52, "beta": 105.82}, "sites": [["Ag", "2a", 0, 0, 0], ["Sr", "4i", 0.33, 0, 0.2847], ["P", "4i", 0.3509, 0, 0.7846], ["O", "4i", 0.2286, 0, 0.6227], ["O", "4i", 0.4498, 0, 0.6754], ["O", "8j", 0.1424, 0.2636, 0.0667]], "relaxed_in": "r²SCAN", "starting_structure": "a calculated one, made by putting other elements into a structure from the Materials Project or the Crystallography Open Database and relaxing it with the learned potential PET-OMat"}, "ground_state": {"method": "r²SCAN", "program": "dft", "energy_above_hull_meV_per_atom": 4, "magnetic_order": "antiferromagnetic"}, "notes_on_the_results": {"notes": ["They are fitted to E = −Σ J e·e over pairs of unit vectors, so a positive J favours parallel spins. There are 5 couplings, out to 8.4 Å, which take in those of longer bonds. They have as many terms as there are energies, so nothing tests the fit. Divalent silver is like divalent copper, for which KCuF₃ came out over four times too warm, and it has hardly been tested here.", "All of one atom's couplings add up to: Ag +45.2 meV. In such a sum each counts as positive where it favours this order. In the model, parallel spins lie 46 meV per spin above this order, with the structure held.", "In the model this order is stable against every small turn, so no spiral, canting or other order lies lower.", "In a classical Monte Carlo (UppASD) it orders at 5.6 K, against 175 K in mean field. Its couplings of over a twentieth of the strongest join the spins only into chains. The Monte Carlo's figure then rests on what little holds the order together, and on the shape of the sample that was simulated, so it isn't given as a value. Whether and where the real crystal orders would also depend on quantum fluctuations and on the anisotropy, which is left out.", "The magnons are from linear spin-wave theory without anisotropy. The long waves' speed in the slowest direction couldn't be settled.", "The remaining notes are on the crystal's structure and ground state.", "Without a U, the gap in r²SCAN of a compound with moments on an open d shell can be several times too narrow."]}, "run_times": {"this_property": ["r²SCAN single point, 10 runs (26 atoms, spin-polarised): from 9 s (48 k-points) to 23 s (60 k-points) on 16 vCPUs (AMD EPYC), summing to 2.5 min.", "UppASD, classical Heisenberg Monte Carlo temperature scan with the model's ground state and spin waves (2 spins and 16 couplings per cell, supercells of some thousands of spins): 32 s on 16 vCPUs (AMD EPYC).", "Together these used 48 vCPU-minutes."]}}